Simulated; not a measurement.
{"formula": "BaLaInSe4", "space_group": "P2_1/m", "property": "spin–orbit splittings at the band edges", "method": {"name": "r²SCAN with spin–orbit coupling", "program": "dft", "known_error": "In our tests on 11 semiconductors with no atom heavier than tellurium, r²SCAN's split-off energies were typically 5% under the measured ones (in Carrier and Wei, arXiv:cond-mat/0403409), while its gaps are usually too narrow, and its spin splittings have had only one test against measurement (Sakano et al., arXiv:1205.3005)."}, "notes": ["The bands, and so the gap, were made self-consistent with spin–orbit coupling, with no atom moved.", "The crystal has an inversion, which with time reversal keeps every level twofold, so no band's spins are split.", "Coordinates of k are in the reciprocal axes of the conventional cell.", "The remaining notes are on the crystal's structure and ground state.", "The gap in r²SCAN+rVV10 is typically 20 to 30% too narrow, by our tests."], "values": {"r²SCAN_gap_without_the_coupling_eV": 1.6, "r²SCAN_gap_with_the_coupling_eV": 1.56, "valence_top_at": "Γ", "conduction_bottom_at": "zone-boundary point k = (0.5, 0, 0)", "valence_spin_splitting_meV": 0, "valence_spin_splitting_coefficient_α_eV_Å": 0, "conduction_spin_splitting_meV": 0, "conduction_spin_splitting_coefficient_α_eV_Å": 0}, "structure": {"cell": {"a": 7.124, "b": 7.114, "c": 8.826, "beta": 107.48}, "sites": [["Ba", "2e", 0.2402, 0.25, 0.0565], ["La", "2e", 0.2284, 0.25, 0.5579], ["In", "2e", 0.7659, 0.25, 0.6812], ["Se", "2e", 0.5466, 0.25, 0.3958], ["Se", "2e", 0.5667, 0.25, 0.8752], ["Se", "4f", 0.0199, 0.5171, 0.7317]], "relaxed_in": "r²SCAN+rVV10", "starting_structure": "a calculated one from the Alexandria database"}, "ground_state": {"method": "r²SCAN+rVV10", "program": "dft", "energy_above_hull_meV_per_atom": 76, "magnetic_order": "none"}, "notes_on_the_results": {"notes": ["Without the coupling, neither edge is a threefold level that lies clear of the other bands, so no split-off energy is given."]}, "run_times": {"this_property": ["r²SCAN single point (14 atoms, 24 k-points): 14 s on 4 vCPUs (AMD EPYC).", "r²SCAN single point (14 atoms, 96 k-points): 11 s on 16 vCPUs (AMD EPYC).", "r²SCAN single point with band energies (14 atoms, 24 k-points, bands at 74 k-points): 16 s on 16 vCPUs (AMD EPYC).", "r²SCAN single point with band energies, 2 runs (14 atoms, 24 k-points): 25 s (bands at 20 k-points) and 28 s (bands at 29 k-points) on 4 vCPUs (AMD EPYC).", "r²SCAN+SOC single point with band energies (14 atoms, 24 k-points, with a search for the band edges over many further k-points): 27 s on 16 vCPUs (AMD EPYC).", "Together these used 19 vCPU-minutes."]}}